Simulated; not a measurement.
{"formula": "C12H6N4", "space_group": "P2_1/c", "property": "effective masses", "method": {"name": "r²SCAN+rVV10 without spin–orbit coupling or phonons, as the bare bands' conductivity masses, averaged over each edge's carriers at 300 K", "program": "The DFT code and BoltzTraP2 26.3.1"}, "notes": ["A carrier's mass is the harmonic mean over directions.", "The distance to the next band is the least at one k-point, among the states within 0.1 eV of the edge.", "Values are capped at 50 mₑ. A heavier mass is only rough, and the interpolation's noise can make it far too light.", "Coordinates of k are in the reciprocal axes of the conventional cell.", "The remaining notes are on the crystal's structure and ground state.", "In a crystal of molecules, the gap in r²SCAN+rVV10 was typically 35 to 45% narrower than by G₀W₀ in our tests."], "caution": "Some of these results are doubtful; see the notes after them.", "values": {"electron_mass_mₑ": 6.9, "electron_masses_by_direction_mₑ": {"normal to the bc plane": 4.3, "along b": 8.5, "along c": 12}, "electron_density_of_states_mass_mₑ": 8.7, "effective_density_of_conduction_states_at_300_K_per_cm3": 6.5e+20, "conduction_bottom_at": "near k = (0.48, 0, 0.37)", "distance_to_the_next_conduction_band_eV": 0.0, "hole_mass_mₑ": 11, "hole_masses_by_direction_mₑ": {"at 3° from a": 4.0, "at 3° from the normal to the ab plane": "over 50", "along b": "over 50"}, "hole_density_of_states_mass_mₑ": 9.7, "effective_density_of_valence_states_at_300_K_per_cm3": 7.6e+20, "valence_top_at": "Γ", "distance_to_the_next_valence_band_eV": 0.0}, "structure": {"cell": {"a": 3.654, "b": 9.937, "c": 12.688, "beta": 92.35}, "sites": [["C", "4e", 0.0287, 0.0584, 0.465], ["C", "4e", 0.0091, 0.7047, 0.5715], ["C", "4e", 0.059, 0.6888, 0.0032], ["C", "4e", 0.1312, 0.2303, 0.8305], ["C", "4e", 0.2161, 0.1365, 0.307], ["C", "4e", 0.3746, 0.1049, 0.2085], ["H", "4e", 0.0804, 0.6035, 0.5486], ["H", "4e", 0.1754, 0.1508, 0.7739], ["H", "4e", 0.169, 0.7049, 0.9265], ["N", "4e", 0.1661, 0.032, 0.3712], ["N", "4e", 0.5107, 0.0806, 0.13]], "relaxed_in": "r²SCAN+rVV10", "starting_structure": "a measured one from the Crystallography Open Database"}, "ground_state": {"method": "r²SCAN+rVV10", "program": "dft", "energy_above_hull_meV_per_atom": 298, "magnetic_order": "none"}, "notes_on_the_results": {"notes": ["Holes, whose edge lies at Γ: 4.05 mₑ at 3° from a, 53 at 3° from the normal to the ab plane and 59 along b, with a harmonic mean of 10.6. Their density-of-states mass, with all bands and valleys, is 9.72 mₑ. At the edge's own wavevector, the next band lies 0.04 eV lower. Among the states within 0.1 eV of the edge, that vertical distance falls to zero.", "HSE06 puts the conduction bottom at zone-boundary point k = (0.5, 0.5, 0), so the electrons' masses may differ from these.", "The remaining notes are on the crystal's structure and ground state.", "Its volume ends 7% smaller than in the measured structure from which it began. The calculation leaves out thermal and zero-point expansion."], "on_the_method": {"known_error": "We have no test on crystals of molecules or on bands as narrow as its electrons' and holes', whose masses depend strongly on the functional, and whose real carriers often hop as small polarons."}}, "run_times": {"this_property": ["r²SCAN+rVV10 single point with band energies, 6 runs (44 atoms, 24 k-points): from 9 s (bands at 1 k-point) to 51 s (bands at 320 k-points) on 16 vCPUs (Intel Xeon), summing to 2.9 min.", "BoltzTraP2, band interpolation and Boltzmann transport (44 atoms, 10 bands, 300 irreducible k-points): 5 s on 4 vCPUs (Intel Xeon).", "Together these used 46 vCPU-minutes."]}}